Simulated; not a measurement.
{"formula": "Y2IrAl4Ge2", "space_group": "I4/mmm", "property": "Mössbauer parameters", "of": {"nucleus": "193Ir"}, "method": {"name": "r²SCAN", "program": "dft", "known_error": "These runs use's own PAW data, which differ from the ground state's."}, "notes": ["Spin–orbit coupling is left out, which can move the gradients at and beside Ir. In our tests it moved some heavy elements' by next to nothing, and Bi's in Bi₂Se₃ by over half."], "structure": {"cell": {"a": 4.205, "c": 19.559}, "sites": [["Y", "4e", 0, 0, 0.1845], ["Ir", "2a", 0, 0, 0], ["Al", "8g", 0, 0.5, 0.0683], ["Ge", "4e", 0, 0, 0.3362]], "relaxed_in": "r²SCAN", "starting_structure": "a guess, made by putting other elements into another crystal's structure, and relaxing or resizing it with learned potentials"}, "values": {"sites": {"Ir": {"isomer_shift_mm_per_s": 0.91, "quadrupole_splitting_mm_per_s": 2.1, "Vzz_1e21_V_per_m2": 13.6, "asymmetry": 0, "Vzz_axis": "along c"}}}, "ground_state": {"method": "r²SCAN", "program": "dft", "energy_above_hull_meV_per_atom": 0, "magnetic_order": "none"}, "notes_on_the_results": {"notes": ["The parameters are for atoms at rest. Velocities are for the γ ray of 73 keV. The splitting has the sign of eQVzz, for the ground level's tabulated quadrupole moment Q of +751 mb (Stone, IAEA, INDC(NDS)-0833, 2021).", "By Löwdin's projections in the DFT code, Ir's d orbitals hold 8.24 electrons, and dxy + dx²−y² − (dxz + dyz)/2 − dz² is +0.01, with z along the axis of Vzz. These counts move charge from anions to cations, so they compare only between sites with like neighbours, and to about 0.03 electron. A positive imbalance makes Vzz more positive, but uneven p orbitals, which aren't counted, often outweigh it.", "The isomer shift is against Ir metal, from the density at the nucleus by a straight line that is fitted to the measured shifts of 7 sites. So few sites make the known error itself unsure, and five of them are complex ions, which we calculated in salts of our own choice."]}, "run_times": {"this_property": ["r²SCAN single point with electric field gradients (9 atoms, 2,352 k-points): 54 s on 4 vCPUs (Intel Xeon).", "r²SCAN single point with electric field gradients on a coarser k-mesh as a check (9 atoms, 1,125 k-points): 26 s on 4 vCPUs (Intel Xeon).", "r²SCAN single point (9 atoms, 576 k-points): 15 s on 4 vCPUs (AMD EPYC).", "Together these used 6.3 vCPU-minutes."]}}